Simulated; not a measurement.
{"formula": "BiInS2", "space_group": "R3m", "property": "lattice thermal conductivity", "of": {"temperature_K": 300}, "method": {"name": "the phonons' Boltzmann equation with three-phonon, four-phonon and isotope scattering, and wave-like tunnelling between branches, on forces from r²SCAN+rVV10", "program": "The DFT code, phono3py 4.13 and FourPhonon 1.3, with our own scripts for the force constants", "known_error": "In our tests near 300 K, some in PBEsol, crystals that were too anharmonic for this method or had imaginary modes came out at 0.3 to 4 times the measured value."}, "notes": ["The crystal is taken as perfectly ordered, and any mixing of its elements on one kind of site, as in a solid solution, would usually lower the conductivity, and greatly if their masses differ widely.", "Wavevectors q are in the reciprocal axes of the conventional cell.", "The vibrations are calculated without spin–orbit coupling, which can shift them with such heavy atoms.", "The remaining notes are on the crystal's structure and ground state.", "The ground state's two gaps alone don't show whether spin–orbit coupling has inverted the bands.", "Without spin–orbit coupling, the gap in r²SCAN+rVV10 of a compound of Pb, Bi or Po can be far wider than the real one, as it is in PbTe and Bi₂Te₃.", "With spin–orbit coupling a gap in r²SCAN+rVV10 is usually too narrow, unless the bands are inverted, so it needn't be nearer the real one than the gap without."], "caution": "Some of these results are doubtful; see the notes after them.", "values": {"conductivity_W_per_m_K": null}, "structure": {"cell": {"a": 4.005, "c": 23.126}, "sites": [["Bi", "3a", 0, 0, 0], ["In", "3a", 0, 0, 0.1786], ["S", "3a", 0, 0, 0.3982], ["S", "3a", 0, 0, 0.5892]], "relaxed_in": "r²SCAN+rVV10", "starting_structure": "a calculated one from the Alexandria database"}, "ground_state": {"method": "r²SCAN+rVV10", "program": "dft", "energy_above_hull_meV_per_atom": 181, "magnetic_order": "none"}, "notes_on_the_results": {"notes": ["The conductivity isn't settled, since at 300 K the calculated widths of its phonons are on average 8.2% of their frequencies, and we trust this perturbation theory only up to 8%. The fitted force constants give no imaginary phonon.", "The solution itself came to 1.24 W/(m K), as a mean over directions. That and the figures below may be far off, and count as no values. In our tests, crystals that were too anharmonic mostly came out at 0.4 to 0.9 times their measured conductivities, but CuI at 4 times. The force constants were fitted to the forces in 150 randomly displaced supercells, with Born charges found by perturbation theory with r²SCAN.", "By direction, the solution came to 1.54 W/(m K) in the plane of a and b, and 0.64 along c. The lowest isn't settled, since much of it is tunnelling between modes, which this method overestimates across weakly bound layers or chains.", "The heat capacity is 1.49 MJ/(m³ K). In displacements as large as classical thermal motion's, the cubic forces are 24% of the harmonic ones. The strongest bonds set that figure, which says little of a loosely held atom. Over all the modes, most of which carry little heat, the phonons' widths are on average 8.2% of their frequencies. Four-phonon collisions make 10% of the scattering of those that carry the heat.", "Half of the heat is carried by phonons below 27 cm⁻¹, and nine tenths below 115, in a spectrum that reaches 250. Half is carried by free paths of over 16 nm, in modes that hold 1.2% of the heat capacity. Half is carried by phonons that are faster than 1.5 km/s, and half by those that live longer than 11 ps. These medians follow whichever modes still carry the heat, so more scattering can raise them.", "By frequency, in steps of 20 cm⁻¹ from zero, the shares of the heat are 36, 38, 10, 5, 1, 1, 3 and 3%, with 4% above 160. By branch, counted from the lowest at each wavevector, the first 6 carry 23, 31, 26, 3, 6 and 1%, and the other 6 together 10%.", "These are the 8 modes with the largest shares of the heat on this mesh of 3,969 wavevectors, each with its number of equivalent wavevectors, its frequency, speed and lifetime, and their joint share: branch 3 at q = (1/21, 0, 0), ×6, 15 cm⁻¹, 3.3 km/s, 72 ps, 7.5%; branch 2 at q = (1/21, 0, 0), ×6, 7 cm⁻¹, 1.6 km/s, 190 ps, 4.9%; branch 1 at q = (0, 1/21, 1/3), ×6, 10 cm⁻¹, 1.5 km/s, 110 ps, 2.2%; branch 3 at q = (1/21, 0, 1/3), ×6, 19 cm⁻¹, 2.7 km/s, 27 ps, 1.8%; branch 2 at q = (0, 1/21, 1/3), ×6, 11 cm⁻¹, 1.6 km/s, 66 ps, 1.6%; branch 3 at q = (0, 1/21, 1/3), ×6, 20 cm⁻¹, 2.7 km/s, 23 ps, 1.6%; branch 3 at q = (1/21, 1/21, 1/3), ×12, 27 cm⁻¹, 2.7 km/s, 15 ps, 1.6%; branch 2 at q = (1/21, 1/21, 1/3), ×12, 15 cm⁻¹, 1.6 km/s, 34 ps, 1.3%. The modes nearest Γ also stand for the longer waves that the mesh misses, so their shares, and those of the lowest frequencies, depend on the mesh.", "It would be 9% higher without four-phonon scattering, the same with one isotope of each element, and 1% lower by relaxation times, which treat every collision as resisting the flow. Tunnelling between modes gives 17% of it, or 0.21 W/(m K), which is left out of the shares of the heat above. Our own correction for the longest sound waves, which phono3py's mesh samples poorly, gives 9% of the conductivity. In grains of 100 nm, whose walls scatter every phonon, it is 0.97 W/(m K), or 78% as much. That includes 0.21 W/(m K) of tunnelling, which was calculated again with the walls' scattering added to the modes' widths. Of the heat in those grains, tunnelling aside, half is carried below 33 cm⁻¹ and nine tenths below 135, and the lowest three branches carry 74%. Tunnelling isn't calculated again for the mean values without four-phonon scattering and with one isotope of each element, but is held at 0.21 W/(m K).", "By the fitted force constants, the lowest optical mode at Γ is 47 cm⁻¹, moving the atoms mostly perpendicular to c, with 65% of its kinetic energy on In and 33% on Bi; and the lowest mode of the waves that double the cell, at q = (0, 0, 3/2), is 18 cm⁻¹, moving the atoms mostly perpendicular to c, with 59% of its kinetic energy on Bi, 28% on In and 13% on S. Under 40 cm⁻¹ the fit can be off by tens of cm⁻¹, and can hide a weak instability. A mode can be low because its atoms are heavy, so these shares needn't show which atom is held most loosely.", "At 300 K its phonons are strongly damped. Heat then also shifts their frequencies, which is left out, and can change the value by a third or more.", "A separate calculation of its harmonic spectrum, by frozen waves, found no imaginary mode at its own wavevectors.", "The remaining notes are on the crystal's structure and ground state.", "Another structure of this formula, one from Alexandria in space group P2_1/m, lies 151 meV per atom below the crystal."]}, "run_times": {"this_property": ["Drawing of randomly displaced supercells: 1 s on 4 vCPUs (AMD EPYC).", "r²SCAN+rVV10 single point, 44 runs: from 5 s (32 atoms, 2×2×2 k-mesh) to 49 s (32 atoms, 24 k-points) on 16 vCPUs, summing to 7.7 min.", "r²SCAN+rVV10 single point, 110 runs: from 8 s (16 atoms, 2×2×2 k-mesh) to 41 s (28 atoms, 2×2×2 k-mesh) on 4 vCPUs, summing to 32 min.", "r²SCAN DFPT permittivity and Born charges with their ground state (4 atoms, 256 k-points, 1,372-point k-mesh for the density and further k-points of its own for the field's response): 60 s on 4 vCPUs (AMD EPYC).", "phono3py and FourPhonon, phonon Boltzmann transport with three-phonon scattering and randomly sampled four-phonon processes, after a fit of force constants to given forces (4 atoms, 3,969 three-phonon q-points): 5.0 min on 16 vCPUs (Intel Xeon).", "Together these used 5.6 vCPU-hours."]}}